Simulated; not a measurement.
{"material": "amorphous SiO₂/largely crystalline HfO₂ with an oxide layer of 75% Be and 25% Ca", "family": "dipole layers between amorphous silica and largely crystalline hafnia", "design": {"dopant": "Be", "codopant": "Ca", "share": 25}, "added_cations_1e14_per_cm2": {"Be": 5.44, "Ca": 1.81}, "method": "Learned potentials made this structure. NEP89 quenched the two films, and PET-MAD relaxed them, and then, with every mass set to 25 u, melted the middle of the stack at 5000 K, held it at 3200 K for 4.5 ps, cooled it to 1400 K in 9 ps and then to 100 K, and relaxed it. r²SCAN at 500 eV (PAW, Γ point, dipole correction) then relaxed it for up to 12 steps, towards 0.12 eV/Å. Atoms tagged 0 stayed where the potentials put them, and those tagged 2 moved as one body. The undoped stacks' and crystalline oxides' values were calculated beforehand in the DFT code, with the same PAW files. A threshold shift is the vacuum step of a blank, which is the same stack with a layer of HfO₂, less this stack's.", "check_against_measurements": "This method missed its check: for six elements, differences between mean shifts were 0.32 V off, where 0.25 was allowed and predicting no change gives 0.44. That supports a large change's direction, and not its size. The other quantities are unchecked. No measured shift was compared for Be. No measured shift was compared for Ca.", "limits": "There is no silicon channel, gate metal or fixed charge, and the layer was put at the interface by hand. The potentials have no explicit long-range electrostatics. PET-MAD's energies favour large dipoles more than r²SCAN's do, so it probably exaggerates differences between layers. The slab's free faces can set its gap. The melt's height is fixed by an assumed volume for each oxide, which the added thickness mostly repeats.", "note": "This is one small glass. Its step scatters from glass to glass by 0.6 to 1.2 V, depending on the layer, so only the mean of many is a prediction. A state's shares are as the DFT code divides it among the atoms, and another division would give other shares.", "zero_of_the_shifts": "The blank only adds HfO₂ to HfO₂, which should shift nothing, yet its vacuum step lies 0.26 ± 0.05 V from that of the stack with no layer, for an unknown cause. So the zero of these shifts is unsure by about that much, and those from the blank were mostly more negative than the measured ones. This layer's mean shift is negative from the blank and positive from the stack with no layer, so the calculation doesn't show which way it moves a threshold.", "threshold_shift_of_all_cells_V": {"mean": -0.222, "standard_error": 0.069, "cells": 128, "mean_from_the_stack_with_no_layer": 0.042}, "r2SCAN": {"vacuum_step_hafnia_less_silica_eV": -1.497, "slab_gap_eV": 4.247, "highest_filled_state_shares": {"Si": 0.04, "O": 0.94, "Hf": 0.0, "Be": 0.0, "Ca": 0.02}, "lowest_empty_state_shares": {"Si": 0.0, "O": 0.4, "Hf": 0.6, "Be": 0.0, "Ca": 0.0}, "threshold_shift_V": -0.286, "largest_force_left_eV_per_angstrom": 0.078, "dopants": {"Be": {"effective_coordination_number": 3.19, "oxygen_bond_angstrom": 1.563, "share_of_its_oxygens_on_Si": 0.69, "share_of_its_oxygens_on_Hf": 0.38}, "Ca": {"effective_coordination_number": 4.33, "oxygen_bond_angstrom": 2.315, "share_of_its_oxygens_on_Si": 0.7, "share_of_its_oxygens_on_Hf": 0.6}}, "Si_O_Si_bridges": 41, "oxygens_on_one_Si": 14, "O_O_bonds": 0}, "structure_from_the_learned_potentials": {"cell_angstrom": [10.5, 10.5, 28.0], "elements": "Si Si Si O O Si O Si O O O O O Si O Si O Si O O O Si O O Si O O O O O Si Si Si O Si Si O Si O O O O Si O Si O O O O O Si Si O O O Si Si O O O Si O O Si O O O O O O O O O O Hf O Hf Hf Hf O O Hf O O O O O O Hf Hf O Hf Hf O O Hf Hf O O Hf Hf Hf O O O Hf O Hf O Hf Hf O O O O O Hf O O Hf O O O O O O O O O O Hf O O O O O Hf O O Hf O O O Hf O Be O O Be Be Be O O Be O Ca Be Ca O O", "tags": "0111111110000101010111011111001000110011111001111100000000010000100101112111222211211221122121221212212121112212111211221111212112112221212222211111111111111111", "positions_angstrom": [[6.223, 4.49, 6.586], [6.495, 4.565, 9.644], [8.43, 2.465, 10.731], [2.15, 1.451, 11.847], [0.975, 5.154, 12.325], [1.313, 5.803, 10.9], [0.821, 4.938, 9.607], [9.372, 8.992, 12.518], [2.897, 5.982, 10.721], [4.187, 0.811, 5.935], [7.568, 8.087, 6.037], [6.368, 3.982, 8.114], [7.666, 4.291, 5.838], [4.048, 4.45, 14.128], [9.73, 7.758, 7.518], [3.169, 0.298, 11.545], [4.166, 2.169, 8.129], [8.085, 1.279, 13.272], [9.373, 4.705, 7.772], [7.256, 3.534, 10.604], [5.037, 0.442, 15.076], [4.815, 9.66, 14.067], [4.89, 8.663, 6.39], [2.796, 0.524, 17.153], [9.76, 2.099, 15.781], [7.215, 6.033, 9.885], [6.685, 9.119, 10.571], [8.229, 10.243, 12.712], [3.679, 10.112, 8.229], [10.27, 10.38, 7.246], [7.268, 10.283, 9.471], [9.988, 9.17, 8.26], [6.169, 7.696, 6.846], [6.127, 0.39, 8.411], [6.459, 7.49, 10.034], [4.376, 5.762, 11.238], [9.416, 6.224, 5.488], [9.2, 7.764, 5.983], [9.667, 3.009, 9.9], [0.733, 7.298, 10.795], [2.434, 4.602, 14.396], [10.357, 9.555, 11.339], [1.083, 8.846, 10.511], [8.571, 9.499, 8.937], [10.389, 3.931, 8.785], [5.192, 7.161, 10.982], [8.955, 2.262, 12.27], [7.821, 1.045, 10.283], [10.091, 8.766, 13.909], [1.606, 8.923, 15.737], [9.216, 4.729, 6.142], [3.746, 9.859, 6.609], [6.428, 7.874, 8.469], [5.076, 3.48, 5.98], [2.205, 9.547, 6.068], [0.645, 10.102, 5.912], [0.906, 2.618, 6.243], [0.977, 9.071, 8.88], [0.717, 1.18, 5.44], [5.004, 4.658, 10.242], [3.995, 2.358, 6.509], [5.842, 6.102, 6.548], [2.51, 2.918, 6.117], [4.596, 0.791, 8.892], [4.366, 0.764, 10.479], [0.59, 2.769, 7.863], [10.373, 3.712, 5.566], [3.907, 10.231, 12.887], [10.183, 8.895, 5.217], [4.812, 5.208, 15.328], [6.26, 3.631, 17.133], [4.465, 5.34, 12.792], [9.772, 4.698, 20.96], [6.176, 6.179, 17.251], [7.876, 4.889, 17.356], [0.318, 5.531, 14.951], [1.022, 0.564, 21.254], [6.271, 8.472, 22.35], [2.767, 3.225, 22.353], [6.271, 9.946, 20.961], [0.957, 3.309, 18.18], [9.754, 2.314, 18.71], [6.271, 1.973, 20.768], [9.685, 8.84, 17.182], [4.294, 8.536, 18.278], [4.519, 1.929, 22.726], [1.021, 1.934, 22.726], [4.475, 3.319, 18.912], [6.28, 2.284, 18.678], [9.771, 3.227, 22.353], [2.772, 9.948, 20.967], [9.826, 7.306, 18.642], [6.268, 3.224, 22.352], [6.082, 8.858, 13.486], [1.021, 7.182, 22.726], [9.774, 8.476, 22.355], [4.754, 10.216, 17.103], [2.772, 1.976, 20.767], [2.688, 5.935, 17.08], [4.521, 0.562, 21.252], [4.519, 5.81, 21.246], [8.041, 9.969, 17.59], [6.274, 7.222, 20.764], [3.089, 3.355, 16.829], [8.017, 1.929, 22.724], [0.986, 10.0, 17.316], [0.666, 2.649, 15.27], [2.786, 2.126, 18.508], [8.022, 7.179, 22.719], [1.02, 5.815, 21.25], [6.168, 7.554, 18.65], [1.017, 4.376, 22.779], [6.46, 0.864, 17.238], [8.037, 6.127, 19.047], [8.062, 3.405, 18.978], [4.52, 4.37, 22.774], [1.367, 4.438, 16.373], [0.992, 6.139, 19.218], [9.777, 1.978, 20.769], [2.772, 8.474, 22.353], [4.189, 8.615, 15.191], [7.933, 8.616, 19.017], [8.876, 1.356, 14.682], [4.581, 0.788, 18.976], [8.019, 4.371, 22.775], [4.484, 6.07, 19.117], [9.774, 9.948, 20.966], [6.451, 8.858, 16.939], [9.901, 5.838, 17.218], [6.27, 4.696, 20.961], [2.704, 7.168, 18.688], [1.96, 7.301, 13.994], [4.522, 7.177, 22.719], [2.77, 7.225, 20.766], [9.782, 7.228, 20.767], [0.98, 0.864, 19.073], [8.02, 5.81, 21.248], [1.231, 8.572, 18.637], [2.768, 4.698, 20.964], [8.021, 0.56, 21.253], [4.523, 9.619, 22.778], [8.02, 9.62, 22.778], [1.023, 9.624, 22.783], [4.538, 4.757, 17.367], [8.074, 5.744, 15.503], [7.089, 8.998, 12.309], [2.5, 9.42, 10.954], [6.584, 1.688, 13.373], [9.558, 5.929, 15.642], [0.858, 8.288, 14.481], [5.316, 1.788, 14.196], [9.104, 3.239, 16.706], [8.178, 0.83, 19.109], [1.412, 5.798, 13.806], [4.343, 2.902, 14.005], [6.258, 6.972, 15.005], [2.757, 8.076, 15.053], [1.173, 2.946, 12.995], [9.876, 0.92, 16.979], [8.233, 7.915, 12.155]]}, "structure_after_r2SCAN": {"cell_angstrom": [10.5, 10.5, 28.0], "elements": "Si Si Si O O Si O Si O O O O O Si O Si O Si O O O Si O O Si O O O O O Si Si Si O Si Si O Si O O O O Si O Si O O O O O Si Si O O O Si Si O O O Si O O Si O O O O O O O O O O Hf O Hf Hf Hf O O Hf O O O O O O Hf Hf O Hf Hf O O Hf Hf O O Hf Hf Hf O O O Hf O Hf O Hf Hf O O O O O Hf O O Hf O O O O O O O O O O Hf O O O O O Hf O O Hf O O O Hf O Be O O Be Be Be O O Be O Ca Be Ca O O", "tags": "0111111110000101010111011111001000110011111001111100000000010000100101112111222211211221122121221212212121112212111211221111212112112221212222211111111111111111", "positions_angstrom": [[6.223, 4.49, 6.586], [6.512, 4.576, 9.632], [8.434, 2.477, 10.724], [2.164, 1.362, 11.839], [1.084, 5.119, 12.257], [1.356, 5.805, 10.84], [0.86, 4.94, 9.555], [9.437, 8.95, 12.475], [2.929, 6.049, 10.632], [4.187, 0.811, 5.935], [7.568, 8.087, 6.037], [6.368, 3.982, 8.114], [7.666, 4.291, 5.838], [4.126, 4.407, 14.045], [9.73, 7.758, 7.518], [3.2, 0.23, 11.526], [4.166, 2.169, 8.129], [8.144, 1.243, 13.233], [9.373, 4.705, 7.772], [7.26, 3.547, 10.607], [5.1, 0.407, 15.005], [4.89, 9.609, 14.015], [4.89, 8.663, 6.39], [2.919, 0.512, 17.066], [9.859, 2.084, 15.699], [7.243, 6.036, 9.878], [6.716, 9.126, 10.57], [8.31, 10.207, 12.691], [3.679, 10.112, 8.229], [10.27, 10.38, 7.246], [7.274, 10.293, 9.465], [9.988, 9.17, 8.26], [6.169, 7.696, 6.846], [6.127, 0.39, 8.411], [6.492, 7.497, 10.028], [4.39, 5.785, 11.18], [9.416, 6.224, 5.488], [9.2, 7.764, 5.983], [9.679, 3.033, 9.912], [0.726, 7.282, 10.777], [2.522, 4.561, 14.339], [10.405, 9.557, 11.312], [1.111, 8.824, 10.491], [8.571, 9.499, 8.937], [10.389, 3.931, 8.785], [5.227, 7.174, 10.975], [8.985, 2.254, 12.246], [7.833, 1.06, 10.266], [10.178, 8.688, 13.847], [1.717, 8.902, 15.636], [9.216, 4.729, 6.142], [3.746, 9.859, 6.609], [6.428, 7.874, 8.469], [5.076, 3.48, 5.98], [2.205, 9.547, 6.068], [0.645, 10.102, 5.912], [0.906, 2.618, 6.243], [0.977, 9.071, 8.88], [0.717, 1.18, 5.44], [5.011, 4.679, 10.192], [3.995, 2.358, 6.509], [5.842, 6.102, 6.548], [2.51, 2.918, 6.117], [4.596, 0.791, 8.892], [4.384, 0.746, 10.478], [0.59, 2.769, 7.863], [10.373, 3.712, 5.566], [3.961, 10.158, 12.849], [10.183, 8.895, 5.217], [4.923, 5.155, 15.23], [6.389, 3.627, 17.043], [4.473, 5.322, 12.717], [9.904, 4.718, 20.857], [6.288, 6.172, 17.142], [7.988, 4.894, 17.256], [0.401, 5.475, 14.841], [1.155, 0.583, 21.15], [6.404, 8.491, 22.247], [2.9, 3.245, 22.25], [6.404, 9.965, 20.858], [1.077, 3.318, 18.099], [9.876, 2.322, 18.618], [6.403, 1.993, 20.665], [9.811, 8.841, 17.1], [4.421, 8.531, 18.196], [4.652, 1.948, 22.622], [1.153, 1.953, 22.623], [4.6, 3.314, 18.811], [6.413, 2.282, 18.578], [9.903, 3.247, 22.25], [2.905, 9.968, 20.864], [9.962, 7.313, 18.539], [6.4, 3.244, 22.249], [6.171, 8.834, 13.442], [1.153, 7.201, 22.623], [9.906, 8.496, 22.252], [4.868, 10.203, 17.03], [2.904, 1.995, 20.664], [2.804, 5.934, 16.97], [4.653, 0.581, 21.149], [4.651, 5.83, 21.143], [8.16, 9.963, 17.501], [6.406, 7.242, 20.66], [3.196, 3.344, 16.741], [8.149, 1.948, 22.621], [1.11, 10.001, 17.212], [0.774, 2.605, 15.184], [2.908, 2.119, 18.408], [8.154, 7.198, 22.616], [1.152, 5.834, 21.147], [6.297, 7.548, 18.54], [1.149, 4.395, 22.676], [6.574, 0.854, 17.151], [8.161, 6.14, 18.938], [8.19, 3.421, 18.884], [4.652, 4.389, 22.671], [1.469, 4.431, 16.286], [1.124, 6.145, 19.112], [9.909, 1.997, 20.666], [2.904, 8.494, 22.25], [4.29, 8.552, 15.136], [8.053, 8.627, 18.927], [8.93, 1.334, 14.644], [4.702, 0.792, 18.888], [8.152, 4.391, 22.672], [4.61, 6.066, 19.013], [9.906, 9.968, 20.863], [6.575, 8.848, 16.847], [10.028, 5.856, 17.11], [6.402, 4.715, 20.858], [2.837, 7.166, 18.585], [2.07, 7.251, 13.918], [4.655, 7.196, 22.616], [2.902, 7.245, 20.663], [9.914, 7.247, 20.664], [1.106, 0.869, 18.975], [8.152, 5.83, 21.145], [1.373, 8.576, 18.523], [2.9, 4.717, 20.861], [8.153, 0.58, 21.15], [4.655, 9.638, 22.674], [8.152, 9.64, 22.675], [1.156, 9.643, 22.68], [4.654, 4.738, 17.27], [8.185, 5.74, 15.403], [7.161, 8.99, 12.263], [2.546, 9.35, 10.931], [6.634, 1.617, 13.302], [9.666, 5.915, 15.543], [0.967, 8.24, 14.397], [5.365, 1.735, 14.103], [9.229, 3.249, 16.611], [8.301, 0.842, 19.008], [1.512, 5.755, 13.726], [4.41, 2.86, 13.895], [6.363, 6.938, 14.909], [2.859, 8.027, 14.979], [1.248, 2.924, 12.937], [9.995, 0.917, 16.895], [8.288, 7.89, 12.097]]}, "run_times": ["melt and quench of 2 cells with the learned potential PET-MAD, 64 runs (160 atoms): 3,147 to 11,234 s each on 4 vCPUs (AMD EPYC, Intel Xeon).", "r²SCAN relaxation, 128 runs (160 atoms): 100 to 1,109 s each on 16 vCPUs (AMD EPYC, Intel Xeon).", "HSE06 single point, 4 runs (160 atoms): 388 to 697 s each on 16 vCPUs (AMD EPYC, Intel Xeon)."]}